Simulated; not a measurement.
{"material": "amorphous SiO₂/largely crystalline HfO₂ with an oxide layer of 50% Cs and 50% Sc", "family": "dipole layers between amorphous silica and largely crystalline hafnia", "design": {"dopant": "Cs", "codopant": "Sc", "share": 50}, "added_cations_1e14_per_cm2": {"Cs": 3.63, "Sc": 3.63}, "method": "Learned potentials made this structure. NEP89 quenched the two films, and PET-MAD relaxed them, and then, with every mass set to 25 u, melted the middle of the stack at 5000 K, held it at 3200 K for 4.5 ps, cooled it to 1400 K in 9 ps and then to 100 K, and relaxed it. r²SCAN at 500 eV (PAW, Γ point, dipole correction) then relaxed it for up to 12 steps, towards 0.12 eV/Å. Atoms tagged 0 stayed where the potentials put them, and those tagged 2 moved as one body. The undoped stacks' and crystalline oxides' values were calculated beforehand in the DFT code, with the same PAW files. A threshold shift is the vacuum step of a blank, which is the same stack with a layer of HfO₂, less this stack's.", "check_against_measurements": "This method missed its check: for six elements, differences between mean shifts were 0.32 V off, where 0.25 was allowed and predicting no change gives 0.44. That supports a large change's direction, and not its size. The other quantities are unchecked. No measured shift was compared for Cs. Measured with Sc alone, in other stacks: −0.05 V for a whole film of its oxide, with fixed charge taken out (Adachi et al., ECS Transactions 11(4), 157, 2007).", "limits": "There is no silicon channel, gate metal or fixed charge, and the layer was put at the interface by hand. The potentials have no explicit long-range electrostatics. PET-MAD's energies favour large dipoles more than r²SCAN's do, so it probably exaggerates differences between layers. The slab's free faces can set its gap. The melt's height is fixed by an assumed volume for each oxide, which the added thickness mostly repeats.", "note": "This is one small glass. Its step scatters from glass to glass by 0.6 to 1.2 V, depending on the layer, so only the mean of many is a prediction. A state's shares are as the DFT code divides it among the atoms, and another division would give other shares.", "zero_of_the_shifts": "The blank only adds HfO₂ to HfO₂, which should shift nothing, yet its vacuum step lies 0.26 ± 0.05 V from that of the stack with no layer, for an unknown cause. So the zero of these shifts is unsure by about that much, and those from the blank were mostly more negative than the measured ones.", "threshold_shift_of_all_cells_V": {"mean": -1.004, "standard_error": 0.094, "cells": 127, "mean_from_the_stack_with_no_layer": -0.738}, "r2SCAN": {"vacuum_step_hafnia_less_silica_eV": -2.063, "slab_gap_eV": 1.836, "highest_filled_state_shares": {"Si": 0.04, "O": 0.95, "Hf": 0.0, "Sc": 0.0, "Cs": 0.01}, "lowest_empty_state_shares": {"Si": 0.0, "O": 0.39, "Hf": 0.59, "Sc": 0.02, "Cs": 0.0}, "threshold_shift_V": 0.042, "largest_force_left_eV_per_angstrom": 1.957, "dopants": {"Cs": {"effective_coordination_number": 6.62, "oxygen_bond_angstrom": 3.087, "share_of_its_oxygens_on_Si": 0.83, "share_of_its_oxygens_on_Hf": 0.25}, "Sc": {"effective_coordination_number": 4.36, "oxygen_bond_angstrom": 2.067, "share_of_its_oxygens_on_Si": 0.33, "share_of_its_oxygens_on_Hf": 0.67}}, "Si_O_Si_bridges": 42, "oxygens_on_one_Si": 13, "O_O_bonds": 0}, "structure_from_the_learned_potentials": {"cell_angstrom": [10.5, 10.5, 29.0], "elements": "Si O O Si O O Si O O O O O O O O O O O Si Si O Si O O O O Si Si O O Si O O Si Si O Si O Si Si O O O O Si Si O O O O O O O Si Si O O O Si Si Si O O Si O O O Si O O O Si O Hf Hf O Hf O O O Hf O O Hf O O O O O O Hf Hf Hf O O O O Hf O Hf Hf O O Hf Hf O O Hf O Hf Hf O Hf O Hf O Hf O O O O O Hf O O Hf O O O Hf O O O O O O O O O O O Hf O Hf Sc Cs O Sc Cs O O Cs Sc O O O O Cs O Sc", "tags": "1101100101110010011011110110010001000101000001111001001000110110100010101112221221122122211212112222111212211222211211112211221211212112212211121111111111111111", "positions_angstrom": [[3.76, 9.283, 12.663], [3.507, 6.611, 9.602], [6.627, 9.704, 5.148], [8.25, 0.272, 15.506], [8.442, 5.242, 11.811], [6.718, 4.893, 7.341], [4.509, 2.993, 8.055], [5.85, 2.998, 8.968], [7.6, 8.615, 7.439], [6.898, 9.902, 15.299], [5.792, 6.09, 11.095], [6.553, 10.091, 9.666], [5.556, 5.339, 5.004], [1.045, 4.351, 5.665], [3.579, 10.073, 9.682], [8.348, 3.036, 8.005], [1.243, 9.675, 5.278], [7.71, 5.006, 9.551], [8.734, 3.569, 11.617], [0.204, 8.68, 6.055], [4.194, 8.143, 11.572], [8.242, 3.448, 14.713], [2.641, 10.322, 12.0], [10.234, 0.996, 8.757], [4.457, 6.346, 7.124], [7.94, 1.88, 15.369], [4.835, 7.265, 10.366], [7.862, 9.688, 6.224], [9.864, 2.401, 5.968], [10.122, 3.219, 10.574], [4.021, 10.445, 8.164], [7.293, 3.114, 5.556], [2.915, 6.08, 5.031], [0.445, 2.312, 9.41], [3.371, 5.82, 8.187], [4.822, 3.277, 6.475], [7.117, 3.914, 8.585], [5.726, 7.902, 9.199], [1.555, 5.878, 5.92], [7.404, 6.026, 10.752], [3.652, 4.265, 8.604], [3.831, 10.454, 5.044], [1.917, 5.953, 7.502], [3.85, 1.557, 8.254], [6.113, 4.17, 6.003], [2.221, 0.059, 10.457], [9.317, 4.291, 15.617], [8.623, 5.212, 18.41], [5.013, 10.115, 13.261], [1.891, 1.73, 5.897], [5.171, 9.845, 7.182], [1.75, 1.63, 10.212], [8.015, 0.734, 6.713], [0.844, 2.901, 6.401], [8.918, 3.922, 19.377], [9.223, 9.119, 5.546], [2.683, 10.059, 7.328], [0.941, 3.118, 8.015], [10.297, 9.871, 8.917], [7.287, 8.745, 9.133], [2.395, 0.167, 5.842], [8.979, 3.223, 13.27], [7.891, 7.49, 10.321], [8.362, 2.306, 6.534], [0.96, 9.615, 10.064], [4.749, 7.971, 5.125], [0.517, 7.113, 5.663], [4.431, 6.442, 5.51], [8.909, 9.377, 9.452], [0.293, 8.938, 7.662], [7.535, 2.709, 11.134], [5.069, 9.499, 5.583], [5.791, 5.237, 18.086], [6.638, 2.088, 19.915], [9.78, 5.808, 16.811], [3.82, 9.074, 22.176], [4.937, 7.326, 22.465], [6.302, 0.323, 23.938], [2.256, 7.523, 19.229], [3.818, 5.579, 22.177], [4.935, 0.324, 22.463], [5.741, 9.522, 18.05], [2.417, 3.747, 20.009], [7.601, 9.068, 23.566], [3.82, 2.076, 22.175], [0.013, 7.225, 20.376], [9.07, 5.572, 22.177], [6.346, 2.068, 21.979], [8.745, 0.318, 23.988], [0.016, 0.334, 20.386], [7.094, 8.462, 16.943], [2.352, 9.073, 23.57], [1.49, 5.589, 19.792], [3.496, 3.826, 23.989], [5.375, 7.344, 20.355], [5.154, 0.354, 20.238], [8.745, 3.817, 23.987], [4.935, 3.827, 22.463], [8.75, 7.32, 23.994], [7.597, 2.068, 23.564], [4.017, 0.175, 18.144], [4.416, 0.713, 16.117], [0.816, 7.218, 16.21], [2.35, 2.075, 23.565], [2.623, 7.093, 17.151], [1.054, 3.825, 23.939], [9.072, 9.068, 22.176], [1.064, 8.921, 19.888], [3.186, 5.532, 18.445], [10.189, 7.32, 22.468], [10.185, 3.82, 22.464], [1.101, 9.063, 21.986], [7.6, 5.569, 23.566], [7.744, 0.24, 19.876], [6.386, 9.156, 19.941], [3.501, 7.327, 23.996], [1.64, 1.866, 19.789], [8.443, 2.476, 18.737], [5.827, 7.499, 15.892], [3.292, 9.013, 17.048], [6.348, 9.066, 21.982], [6.308, 7.32, 23.939], [4.087, 3.793, 18.584], [3.097, 2.011, 18.301], [6.304, 3.823, 23.937], [2.349, 5.575, 23.569], [8.461, 10.312, 17.089], [1.096, 2.068, 21.981], [5.172, 3.656, 20.283], [9.433, 0.62, 18.714], [6.348, 5.57, 21.981], [2.492, 10.443, 19.565], [1.098, 5.569, 21.983], [0.731, 5.316, 17.973], [0.408, 1.857, 18.264], [3.496, 0.326, 23.988], [9.069, 2.067, 22.173], [10.299, 3.946, 20.216], [1.058, 7.319, 23.944], [1.054, 0.325, 23.938], [4.426, 3.639, 16.468], [6.655, 5.867, 19.705], [7.433, 7.677, 18.887], [10.186, 0.319, 22.464], [10.312, 8.922, 16.256], [1.66, 2.549, 15.552], [0.082, 9.402, 18.165], [5.7, 2.234, 16.17], [0.353, 6.553, 10.12], [9.625, 10.269, 14.86], [5.71, 1.99, 18.148], [7.918, 10.402, 12.074], [5.341, 5.444, 16.042], [7.616, 4.042, 20.344], [3.158, 8.676, 14.039], [8.814, 7.555, 16.366], [6.723, 3.995, 14.986], [4.834, 2.335, 11.662], [3.573, 6.125, 15.791], [4.631, 9.367, 15.173]]}, "structure_after_r2SCAN": {"cell_angstrom": [10.5, 10.5, 29.0], "elements": "Si O O Si O O Si O O O O O O O O O O O Si Si O Si O O O O Si Si O O Si O O Si Si O Si O Si Si O O O O Si Si O O O O O O O Si Si O O O Si Si Si O O Si O O O Si O O O Si O Hf Hf O Hf O O O Hf O O Hf O O O O O O Hf Hf Hf O O O O Hf O Hf Hf O O Hf Hf O O Hf O Hf Hf O Hf O Hf O Hf O O O O O Hf O O Hf O O O Hf O O O O O O O O O O O Hf O Hf Sc Cs O Sc Cs O O Cs Sc O O O O Cs O Sc", "tags": "1101100101110010011011110110010001000101000001111001001000110110100010101112221221122122211212112222111212211222211211112211221211212112212211121111111111111111", "positions_angstrom": [[3.929, 9.228, 12.681], [3.533, 6.579, 9.613], [6.627, 9.704, 5.148], [9.922, 0.116, 15.025], [8.599, 5.3, 11.816], [6.718, 4.893, 7.341], [4.509, 2.993, 8.055], [5.869, 2.974, 8.939], [7.6, 8.615, 7.439], [8.587, 9.734, 14.748], [5.839, 6.103, 11.203], [6.676, 10.132, 9.752], [5.556, 5.339, 5.004], [1.045, 4.351, 5.665], [3.623, 10.048, 9.681], [8.348, 3.036, 8.005], [1.243, 9.675, 5.278], [7.645, 4.883, 9.683], [9.103, 3.672, 11.632], [0.204, 8.68, 6.055], [4.114, 8.044, 11.61], [9.765, 3.35, 14.518], [2.839, 10.321, 12.04], [10.284, 0.969, 8.801], [4.457, 6.346, 7.124], [9.54, 1.727, 14.943], [4.858, 7.218, 10.399], [7.862, 9.688, 6.224], [9.864, 2.401, 5.968], [10.229, 3.31, 10.399], [4.021, 10.445, 8.164], [7.293, 3.114, 5.556], [2.915, 6.08, 5.031], [0.534, 2.293, 9.388], [3.371, 5.82, 8.187], [4.822, 3.277, 6.475], [7.117, 3.914, 8.585], [5.746, 7.86, 9.242], [1.555, 5.878, 5.92], [7.444, 6.012, 10.816], [3.652, 4.265, 8.604], [3.831, 10.454, 5.044], [1.917, 5.953, 7.502], [3.85, 1.557, 8.254], [6.113, 4.17, 6.003], [2.3, 0.036, 10.506], [11.018, 4.052, 15.287], [10.328, 4.974, 18.007], [5.409, 9.746, 13.048], [1.891, 1.73, 5.897], [5.171, 9.845, 7.182], [1.812, 1.601, 10.244], [8.015, 0.734, 6.713], [0.844, 2.901, 6.401], [10.676, 3.627, 18.882], [9.223, 9.119, 5.546], [2.683, 10.059, 7.328], [0.941, 3.118, 8.015], [10.362, 9.843, 8.938], [7.282, 8.777, 9.166], [2.395, 0.167, 5.842], [10.048, 3.491, 12.93], [7.918, 7.448, 10.314], [8.362, 2.306, 6.534], [1.02, 9.606, 10.121], [4.749, 7.971, 5.125], [0.517, 7.113, 5.663], [4.431, 6.442, 5.51], [9.008, 9.247, 9.413], [0.293, 8.938, 7.662], [7.918, 2.696, 11.588], [5.069, 9.499, 5.583], [7.467, 4.969, 17.648], [8.422, 1.791, 19.384], [11.379, 5.701, 16.347], [5.629, 8.778, 21.656], [6.746, 7.03, 21.944], [8.111, 0.027, 23.417], [4.11, 7.208, 18.926], [5.628, 5.284, 21.656], [6.744, 0.029, 21.942], [7.453, 9.22, 17.56], [4.178, 3.461, 19.526], [9.41, 8.772, 23.045], [5.629, 1.781, 21.654], [1.75, 6.955, 19.869], [10.879, 5.276, 21.656], [8.156, 1.773, 21.458], [10.554, 0.023, 23.467], [1.766, 0.03, 19.85], [8.788, 8.297, 16.281], [4.161, 8.777, 23.049], [3.255, 5.313, 19.342], [5.305, 3.531, 23.468], [7.213, 7.051, 19.855], [6.952, 0.07, 19.717], [10.554, 3.521, 23.466], [6.744, 3.532, 21.942], [10.559, 7.025, 23.473], [9.406, 1.772, 23.043], [5.738, -0.154, 17.763], [6.049, 0.324, 15.717], [2.44, 6.793, 15.606], [4.158, 1.779, 23.044], [4.123, 6.729, 16.766], [2.862, 3.529, 23.418], [10.881, 8.772, 21.656], [2.803, 8.627, 19.324], [4.858, 5.183, 17.858], [11.998, 7.024, 21.948], [11.994, 3.524, 21.943], [2.91, 8.768, 21.465], [9.409, 5.274, 23.045], [9.542, -0.048, 19.344], [8.226, 8.845, 19.386], [5.31, 7.031, 23.475], [3.378, 1.575, 19.296], [10.237, 2.192, 18.216], [7.459, 7.299, 15.352], [4.828, 8.705, 16.723], [8.157, 8.771, 21.461], [8.117, 7.025, 23.418], [5.818, 3.479, 18.128], [4.873, 1.684, 17.886], [8.113, 3.528, 23.416], [4.158, 5.28, 23.048], [10.076, 10.167, 16.6], [2.906, 1.773, 21.46], [6.952, 3.352, 19.802], [11.212, 0.309, 18.136], [8.157, 5.274, 21.46], [4.24, 10.149, 19.177], [2.907, 5.273, 21.462], [2.394, 5.33, 17.561], [2.194, 1.56, 17.735], [5.305, 0.03, 23.467], [10.878, 1.772, 21.652], [12.073, 3.631, 19.702], [2.867, 7.024, 23.423], [2.863, 0.029, 23.418], [5.954, 3.408, 15.989], [8.467, 5.576, 19.182], [9.201, 7.415, 18.283], [11.995, 0.023, 21.943], [12.332, 8.717, 15.409], [3.216, 2.148, 15.0], [1.896, 9.118, 17.504], [7.251, 1.999, 15.675], [0.32, 6.553, 9.973], [11.316, 10.218, 14.364], [7.455, 1.818, 17.625], [8.496, 10.383, 11.886], [6.912, 5.278, 15.667], [9.396, 3.708, 19.878], [3.438, 8.92, 14.208], [10.527, 7.428, 15.72], [8.318, 3.884, 14.972], [5.384, 1.68, 11.347], [5.214, 6.208, 15.272], [5.687, 8.971, 14.876]]}, "run_times": ["melt and quench of 2 cells with the learned potential PET-MAD, 64 runs (160 atoms): 2,066 to 4,854 s each on 4 vCPUs (AMD EPYC, Intel Xeon).", "r²SCAN relaxation, 127 runs (160 atoms): 124 to 1,353 s each on 16 vCPUs (AMD EPYC, Intel Xeon).", "HSE06 single point, 4 runs (160 atoms): 469 to 1,361 s each on 16 vCPUs (AMD EPYC, Intel Xeon)."]}